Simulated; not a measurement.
{"formula": "CoRu7", "space_group": "P-6m2", "property": "dilute substitutional solute", "of": {"solute": "Cu"}, "method": {"name": "r²SCAN supercell, relaxed in a fixed cell and corrected for its strain", "program": "dft", "known_error": "In pure non-magnetic metals, plain r²SCAN missed 22 measured heats of solution by 0.13 eV on average and up to 0.5, 32 changes of volume by 0.6 Å³ and up to 3.8, with transition metals' the worst, and 18 bindings with a vacancy by 0.07 eV and up to 0.2, and all three heats at saturation were 0.3 to 0.7 eV too high; no compound was checked; no magnet was checked in this functional."}, "notes": ["One atom of Cu took the place of one of Co or Ru in an antiferromagnetic supercell of 64 atoms that repeats every 10.0 Å, and the atoms were relaxed in the fixed cell. Each of six unlike sites was calculated.", "No site between the atoms was calculated. Each relaxation kept its starting symmetry, so a lower form with less would have been missed. Zero-point motion and the entropy of vibrations are left out.", "An element's sites are numbered in the order in which the structure lists them.", "The remaining notes are on the crystal's structure and ground state.", "r²SCAN puts the magnetic metals Cr, Fe and Co too low in energy beside many of their compounds, so one that has been made can seem unstable, most of all where that element is among its competing phases.", "r²SCAN can give a metal moments that are too large, or that the real one lacks, and can choose the wrong order."], "caution": "The crystal's structure or ground state is in some doubt; see the notes after the results.", "values": {"replaces": "Co", "heat_of_solution_from_its_element_eV": 0.49, "chemical_potential_of_the_replaced_atom_for_that_heat_from_its_element_eV": 0.0, "heat_of_solution_at_saturation_eV": 0.49, "change_of_volume_Å3_per_solute_atom": 1.2}, "structure": {"cell": {"a": 5.368, "c": 4.224}, "sites": [["Co", "1a", 0, 0, 0], ["Ru", "1d", "1/3", "2/3", 0.5], ["Ru", "3j", 0.5001, 0.4999, 0], ["Ru", "3k", 0.838, 0.162, 0.5]], "relaxed_in": "r²SCAN", "starting_structure": "an ordered model of a disordered alloy, made by putting other elements into a structure from the Materials Project or the Crystallography Open Database and relaxing it with the learned potential PET-OMat"}, "ground_state": {"method": "r²SCAN", "program": "dft", "energy_above_hull_meV_per_atom": 77, "magnetic_order": "antiferromagnetic"}, "notes_on_the_results": {"notes": ["Its heat of solution on Co is 0.49 eV, counted from fcc Cu (space group Fm-3m). That is for the growth of the host that favours the solute most, with a chemical potential, counted from the element at 0 K, of 0.00 eV for Co, in equilibrium with elemental Ru. It would be 0.68 eV on Ru3, 0.68 eV on Ru2, 0.70 eV on Ru3, 0.74 eV on Ru2 and 0.83 eV on Ru1, in the growth that favours each. None of the compounds of Cu that were calculated would form first in that growth, so the heat at saturation is the same. The higher that is, the less dissolves. The host lies 77 meV per atom above its competing phases, which set the chemical potentials. Its own atoms' are on average that much higher, and one element's may be several times that, which would shift the heats.", "Relaxing moves the nearest atoms: 12 Ru by 0.02 Å outwards on average. By the cell's stress and the host's bulk modulus, each atom of Cu would swell the crystal by 1.2 Å³, or 9% of a mean atom's volume. The Cu itself has next to no moment. The cell has a net moment of 0.61 μB.", "The remaining notes are on the crystal's structure and ground state.", "A non-collinear magnetic order, of which none was calculated, is likely to be lower."]}, "run_times": {"this_property": ["Choice of a supercell: 3 s on 16 vCPUs (AMD EPYC).", "r²SCAN single point, 19 runs (spin-polarised): from 58 s (16 atoms, 768 k-points) to 8.7 min (64 atoms, 192 k-points) on 16 vCPUs (AMD EPYC), summing to 68 min.", "r²SCAN single point, 2 runs (64 atoms, 192 k-points, spin-polarised): 6.9 to 7.5 min each on 32 vCPUs (AMD EPYC).", "r²SCAN relaxation in a fixed cell, 12 runs (64 atoms, 3×3×3 k-mesh, spin-polarised): from 2.4 min (3 steps) to 5.0 min (4 steps) on 16 vCPUs (AMD EPYC), summing to 38 min.", "Together these used 36 vCPU-hours.", "Its runs, timed or not, include those on the perfect crystal, but not any shared ones behind its elements' energies and its competing phases."]}}